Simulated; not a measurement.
{"formula": "MnRu2", "space_group": "C2/m", "property": "relaxed structure and formation energy", "method": {"name": "r²SCAN", "program": "dft", "known_error": "On magnetic metals in our tests, it missed measured formation enthalpies by 0.08 eV per atom and volumes by 2% on average. Its competing phases and elements may have used any of our builds. Put on one zero, their energies agreed within 0.13 meV per atom in nine of ten, but about one magnetic run in fifty ended in another state."}, "notes": ["A learned potential took the relaxation's first steps, and DFT finished it. No distortion of lower symmetry was looked for, except any that an order of spins or orbitals brings, so the crystal may be unstable against one.", "The hull is built from a list of measured and predicted phases of these elements, in the same method. Most of those were relaxed by a learned potential and then loosely by DFT, which in a few left the potential's cell as it was.", "In our tests the cohesive energies of 22 transition metals missed by 0.4 eV per atom on average, and a compound carries its elements' errors in proportion.", "The states at the Fermi level are averaged over about 0.1 eV.", "A label such as Ru1 counts that element's sites, in the structure's order.", "The formation energy is relative to antiferromagnetic δ-Mn (lower in r²SCAN than its usual form) and hcp Ru.", "r²SCAN can give a metal moments that are too large, or that the real one lacks, and can choose the wrong order.", "r²SCAN's large moments on Mn made several metals' volumes over 5% too large in our tests."], "caution": "Some of these results are doubtful; see the notes after them.", "values": {"formation_energy_eV_per_atom": -0.055, "energy_above_hull_meV_per_atom": 26, "cohesive_energy_eV_per_atom": 5.33, "band_gap_eV": 0.0, "states_at_fermi_level_per_eV_per_atom": 0.74, "unenhanced_sommerfeld_coefficient_mJ_per_K2_per_mol_of_atoms": 1.74, "density_g_per_cm3": 10.56, "volume_Å3_per_atom": 13.48, "magnetic_order": "antiferromagnetic", "kind_of_order_is_decided_in_this_method": true, "net_moment_μB_per_formula_unit": 0.0, "dimensions_of_bonding": 3, "is_polar": false, "nearest_neighbours_Å": {"Mn–Ru": 2.6, "Ru–Ru": 2.62}, "neighbours": {"Mn": "9 Ru at 2.60 to 2.72 Å and 3 Mn (1 at 2.66 and 2 at 2.72 Å) [anticuboctahedron]", "Ru1": "5 Mn (1 at 2.60, 2 at 2.66 and 2 at 2.72 Å) and 7 Ru at 2.63 to 2.72 Å [anticuboctahedron]", "Ru2": "8 Ru at 2.62 to 2.72 Å and 4 Mn (2 at 2.67 and 2 at 2.68 Å) [anticuboctahedron]"}, "lowest_mixture_of_other_formulas": [{"formula": "MnRu", "space_group": "Pm-3m", "share_of_atoms": 0.667, "formation_energy_eV_per_atom": -0.122, "structure_is_by_analogy": true}, {"formula": "Ru", "share_of_atoms": 0.333}], "energy_above_that_mixture_meV_per_atom": 26}, "structure": {"cell": {"a": 9.666, "b": 2.722, "c": 6.357, "beta": 104.77}, "sites": [["Mn", "4i", 0.0254, 0, 0.3042], ["Ru", "4i", 0.3012, 0, 0.3601], ["Ru", "4i", 0.3593, 0, 0.9707]], "relaxed_in": "r²SCAN", "before_relaxation": {"source": "a calculated one from the Alexandria database", "space_group": "C2/m", "cell": {"a": 9.593, "b": 2.674, "c": 6.224, "beta": 103.83}, "sites": [["Mn", "4i", 0.0292, 0, 0.3095], ["Ru", "4i", 0.3125, 0, 0.3656], ["Ru", "4i", 0.3639, 0, 0.9693]]}}, "notes_on_the_results": {"notes": ["Another structure of this formula, one from Alexandria in space group Cmcm, lies 8 meV per atom above the crystal.", "In its magnetic order, a distortion strains the crystal by up to 0.3% and shifts atoms by up to 0.02 Å, which is averaged out in the structure that is given."]}, "run_times": {"relaxation_and_ground_state": ["The learned potential PET-OMat, first guess at the structure, which DFT may not use (6 atoms): 7 s on 4 vCPUs (Intel Xeon).", "r²SCAN single point, 2 runs (6 atoms, spin-polarised): 39 s (120 k-points) and 2.2 min (576 k-points, light settings) on 4 vCPUs (Intel Xeon).", "r²SCAN relaxation, 3 runs (spin-polarised): from 10 s (6 atoms, 480 k-points, 7 steps) to 42 s (12 atoms, 270 k-points, 6 steps) on 16 vCPUs, summing to 82 s.", "r²SCAN single point, 3 runs (6 atoms, spin-polarised, light settings): from 36 s (588 k-points) to 44 s (576 k-points) on 4 vCPUs (Intel Xeon), summing to 2.0 min.", "r²SCAN single point, 15 runs (spin-polarised): from 6 s (6 atoms, 640 k-points, light settings) to 37 s (12 atoms, 540 k-points) on 16 vCPUs, summing to 5.3 min.", "r²SCAN single point with band energies, 2 runs (12 atoms, 540 k-points, bands at 338 k-points, spin-polarised): 1.7 to 1.8 min each on 16 vCPUs (Intel Xeon).", "Together these used 3.0 vCPU-hours."]}}